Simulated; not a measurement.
{"formula": "Ga6Al", "space_group": "P4/mmm", "property": "optical response and colour of a metal", "method": {"name": "r²SCAN", "program": "dft", "known_error": "In our tests on 21 metals, its reflectance near 633 nm missed the measured one by 4 percentage points in the median, but by 19 to 28 in copper, TiN and AuAl₂, and in an earlier test by 38 in VN."}, "notes": ["The spectrum is that of independent particles, without local fields or spin–orbit coupling. The free electrons' damping isn't calculated, but taken as 0.1 eV. The transitions between bands are smeared by 0.1 eV, and their lifetimes, which would smooth peaks and dips, are left out.", "A reflectance is a flat surface's at normal incidence, and the colour is that of its mirror reflection in daylight. They and ε are means over polarisations. The film is free-standing and has that mean ε, and the sunlight is AM1.5G. The sphere is far smaller than the wavelength, and a value for a range is a mean over photon energy.", "The lowest plasmon is taken as the first energy at which ε₁ rises through zero with an ε₂ under 2, or under 5 if that zero is sharp. The strongest peak of energy loss can lie far higher. Over 8 eV ε₁ often grazes zero, so the plasmon can be many eV wide, and another zero could have counted. Its energy hasn't been tested against measurement."], "values": {"unscreened_plasma_energy_of_free_electrons_eV": 9.31, "least_unscreened_plasma_energy_over_polarisations_eV": 8.68, "polarisation_of_plasmon_and_onset": "none, as they are those of the mean ε", "lowest_plasmon_eV": 13.95, "interband_onset_eV": null, "reflectance_percent": {"450 nm": 90, "550 nm": 90, "633 nm": 89, "650 nm": 89}, "permittivity_at_633_nm": {"ε1": -59, "ε2": 32}, "interband_ε2": {"0.5 eV": 151, "0.75 eV": 103, "1 eV": 89, "1.25 eV": 82, "1.5 eV": 75, "2 eV": 28, "3 eV": 7.6, "5 eV": 1.6}, "plasmonic_quality_−ε1/ε2_at_633_nm": 1.9, "colour_CIELAB": {"L*": 96, "a*": 0, "b*": 0, "C*": 0}, "sunlight_absorbed_by_an_opaque_piece_percent": 12, "daylight_through_a_10_nm_film_percent": 7, "width_of_hyperbolic_range_eV": 0.0, "absorption_of_a_small_sphere_in_water_um2_per_um3": {"400 to 700 nm": 2.9, "700 to 1350 nm": 1.1}, "mean_interband_ε2_from_800_to_2500_nm": 94}, "structure": {"cell": {"a": 3.972, "c": 8.031}, "sites": [["Ga", "1a", 0, 0, 0], ["Ga", "1d", 0.5, 0.5, 0.5], ["Ga", "4i", 0, 0.5, 0.2346], ["Al", "1b", 0, 0, 0.5]], "relaxed_in": "r²SCAN", "starting_structure": "a calculated one from the Alexandria database"}, "ground_state": {"method": "r²SCAN", "program": "dft", "energy_above_hull_meV_per_atom": 118, "magnetic_order": "none"}, "notes_on_the_results": {"notes": ["The free electrons' plasma energy is 9.31 eV (9.6 across c and 8.7 along c). With the transitions between bands, the lowest plasmon lies at 13.95 eV, where the mean ε₁ rises through zero and ε₂, with the free electrons' part, is 0.06.", "The mean ε₂ of the transitions between bands is already over 1 at 0.3 eV, the lowest energy that is looked at, so no onset is given. A clear window, in which it stays under 1 just above the plasmon, is looked for only where the plasmon lies under 5 eV.", "The absorption of a small sphere of it in water has no strong, clear peak between 0.5 and 5 eV, but rises to 29 μm² per μm³ by 5 eV. The sphere's plasmon needs ε₁ near −3.5 and a small ε₂."]}, "run_times": {"this_property": ["r²SCAN single point with independent-particle optics (7 atoms, 486 k-points, 83 bands, k·p interpolation between the k-points): 58 s on 4 vCPUs (AMD EPYC)."]}}